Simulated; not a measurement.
{"formula": "BiPt2O4", "space_group": "I4_1/a", "property": "plasma frequency and Fermi velocity", "method": {"name": "r²SCAN", "program": "The DFT code and BoltzTraP2 26.3.1", "known_error": "In our tests on 28 metals, its plasma frequencies missed the measured ones by 13% in the median and were mostly too high, most of all in the magnets Fe and FeSn, at 1.7 and 2.6 times the measured."}, "notes": ["BoltzTraP2 interpolated the bands from 3473 irreducible k-points. The sums over the Fermi surface are at 300 K, without spin–orbit coupling. The plasma frequency is Drude's, unscreened. All electrons are taken to have one mean free path λ, which isn't calculated. Correlations that make electrons heavier are left out."], "caution": "The crystal's structure or ground state is in some doubt; see the notes after the results.", "values": {"plasma_frequency_eV": 2.49, "rms_fermi_velocity_1e5_m_per_s": 3.2, "resistivity_times_mean_free_path_1e-16_ohm_m2": 31.6, "lowest_plasma_frequency_eV": 0.63, "highest_plasma_frequency_eV": 3.02, "resistivity_times_mean_free_path_along_best_axis_1e-16_ohm_m2": 22.6, "resistivity_times_mean_free_path_along_worst_axis_1e-16_ohm_m2": 155}, "structure": {"origin_choice": 2, "cell": {"a": 5.921, "c": 10.177}, "sites": [["Bi", "4a", 0, 0.25, 0.125], ["Pt", "8d", 0, 0, 0.5], ["O", "16f", 0.1585, 0.0493, 0.3264]], "relaxed_in": "r²SCAN", "starting_structure": "a calculated one, made by putting other elements into a structure from the Materials Project or the Crystallography Open Database and relaxing it with the learned potential PET-OMat"}, "ground_state": {"method": "r²SCAN", "program": "dft", "energy_above_hull_meV_per_atom": 0, "magnetic_order": "none"}, "notes_on_the_results": {"notes": ["The plasma frequency is 3.02 eV in the ab plane and 0.63 along c, with a root mean square of 2.49. On their own k-mesh, these sums have 0.30 states per eV and atom at the Fermi level.", "The resistivity times λ is 22.6 × 10⁻¹⁶ Ω m² in the ab plane and 155 along c, with a harmonic mean of 31.6.", "The remaining notes are on the crystal's structure and ground state.", "Learned potentials relaxed some other structures of this formula and put them higher, and DFT didn't calculate them, so one may still be lower."]}, "run_times": {"this_property": ["r²SCAN single point with band energies, 11 runs (14 atoms, 245 k-points): from 7 s (bands at 67 k-points) to 36 s (bands at 1,234 k-points) on 16 vCPUs (AMD EPYC), summing to 3.9 min.", "BoltzTraP2, band interpolation and Boltzmann transport, 4 runs (14 atoms, 4 bands): from 4 s (476 irreducible k-points) to 9 s (1,234 irreducible k-points) on 4 vCPUs (AMD EPYC), summing to 23 s.", "BoltzTraP2, band interpolation and Boltzmann transport (14 atoms, 4 bands, 3,473 irreducible k-points): 42 s on 32 vCPUs (AMD EPYC).", "Together these used 86 vCPU-minutes."]}}